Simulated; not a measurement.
{"formula": "Ti3Ta3Sb2", "space_group": "R32", "property": "orbital make-up of the electronic states", "method": {"name": "r²SCAN, with Löwdin's projections of the states", "program": "our DFT code", "known_error": "In our tests on 61 crystals, our DFT code and VASP agreed within 0.05 eV on a centre and 1 point on a share nine times in ten, but another choice of orbitals often changes a share by 10 to 60% of itself, and typically moves a centre by 0.1 eV, or by 0.3 for an early metal's d and 0.7 for a metal's p."}, "notes": ["Our DFT code projects the states on free atoms' orbitals, made orthogonal by Löwdin's method, and our own script averages over energy, so counts and shares are approximate.", "A shell's centre is the mean energy of the middle 80% of its filled states, over all its element's atoms, and its marks are the means around their 10% and 90% points. Its count includes its share of the bonds, so a formally empty shell has one too.", "Energies are from the Fermi level, and states are counted down to −17 eV. A shell may have gaps between its marks, so its centre is a mean and needn't be a level. Weight in a distant band can pull a mark far out, and the centre too.", "Densities of states are of both spins, and are converged to about 5%, except beside narrow peaks and in dips. Those at the Fermi level are averaged over about 0.1 eV, so beside a steep edge they take in its tail.", "The rest of the states lies in shells that aren't named, such as most elements' outer s, or in no orbital, as between the atoms. Most metals' empty p shells aren't projected on, so their neighbours' counts and shares take in part of that weight.", "These states are calculated without spin–orbit coupling, which would split Sb 5p and Ta 5d."], "values": {"filled_shells": {"Ti 3d": {"electrons_per_atom": 3.0, "centre_eV": -1.45, "lower_mark_eV": -4.3, "upper_mark_eV": -0.2}, "Ta 5d": {"electrons_per_atom": 4.3, "centre_eV": -1.84, "lower_mark_eV": -4.9, "upper_mark_eV": -0.3}, "Sb 5s": {"electrons_per_atom": 1.4, "centre_eV": -10.8, "lower_mark_eV": -11.3, "upper_mark_eV": -8.2}, "Sb 5p": {"electrons_per_atom": 3.6, "centre_eV": -4.35, "lower_mark_eV": -6.0, "upper_mark_eV": -1.9}}, "states_at_the_fermi_level_per_eV_per_atom": 1.12, "mean_states_per_eV_per_atom_in_ranges_from_the_fermi_level": {"−1.5 to 0 eV": 1.05, "−0.3 to 0 eV": 1.31, "0 to 0.3 eV": 0.96, "0 to 1.5 eV": 0.59}, "shares_at_the_fermi_level_percent": {"Ti 3d": 52, "Ta 5d": 35, "Sb 5p": 3, "the rest": 10}, "states_at_the_fermi_level_per_eV_per_atom_of_its_element": {"Ti 3d": 1.57, "Ta 5d": 1.04, "Sb 5s": 0.017, "Sb 5p": 0.13}}, "structure": {"cell": {"a": 7.417, "c": 9.024}, "sites": [["Ti", "9d", 0.7394, 0, 0], ["Ta", "9e", 0.2438, 0, 0.5], ["Sb", "6c", 0, 0, 0.241]], "relaxed_in": "r²SCAN", "starting_structure": "a calculated one from the Open Quantum Materials Database"}, "ground_state": {"method": "r²SCAN", "program": "our DFT code", "energy_above_hull_meV_per_atom": 83, "magnetic_order": "none"}, "notes_on_the_results": {"notes": ["Within 1.5 eV of the Fermi level the density of states, per eV and atom and averaged over about 0.1 eV, is highest (1.39) at −0.25 eV. It stays above half of that from −2.28 to +0.28 eV, which reaches beyond those 1.5 eV. Within 1.5 eV of the Fermi level it is lowest (0.30) at +0.60 eV."]}, "run_times": {"this_property": ["Our DFT code, r²SCAN single point with density of states (8 atoms, 7×7×7 k-mesh, 13×13×13 k-mesh for the density of states): 25 s on 16 vCPUs (AMD EPYC)."]}}